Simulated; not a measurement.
{"formula": "CsAuTe3", "space_group": "C2/c", "property": "Bader charges", "method": {"name": "r²SCAN+rVV10, with Bader's analysis of the density", "program": "our DFT code", "known_error": "In our tests on over 100 crystals, our DFT code's and VASP's mean charges of an element differed by 0.01 e in the median, and by about 0.3 e at most, in perchlorates, where our DFT code's match a calculation with all the electrons."}, "notes": ["Sites are numbered by element in the order of the structure's list, and are given only where an element's atoms differ by 0.05 e or more.", "A Bader charge is not an oxidation state: in a salt it's usually smaller, and in an alloy it also counts how the atoms share the space.", "Our own script averages the atoms' charges, and gives any maximum of the density on a bond between two like atoms of a non-metal or metalloid to those atoms.", "The values leave out spin–orbit coupling.", "The remaining notes are on the crystal's structure and ground state.", "Without spin–orbit coupling, a narrow gap in r²SCAN+rVV10 of a compound of Sb, Te, Hg or Tl can be too wide as well as too narrow."], "structure": {"cell": {"a": 7.228, "b": 12.937, "c": 8.243, "beta": 103.09}, "sites": [["Cs", "4e", 0, 0.1765, 0.25], ["Au", "4e", 0, 0.451, 0.25], ["Te", "4e", 0, 0.799, 0.25], ["Te", "8f", 0.2324, 0.4319, 0.0506]], "relaxed_in": "r²SCAN+rVV10", "starting_structure": "a calculated one, made by putting other elements into a structure from the Materials Project or the Crystallography Open Database and relaxing it with the learned potential PET-OMat"}, "values": {"mean_charges_e": {"Cs": 0.78, "Au": -0.29, "Te": -0.16}, "charges_of_unlike_sites_e": {"Te1": -0.21, "Te2": -0.14}, "mean_basin_volumes_Å3": {"Cs": 38.3, "Au": 30.2, "Te": 39.7}}, "ground_state": {"method": "r²SCAN+rVV10", "program": "our DFT code", "energy_above_hull_meV_per_atom": 16, "magnetic_order": "none"}, "run_times": {"this_property": ["Our DFT code, r²SCAN+rVV10 single point with Bader charges (10 atoms, 108 k-points): 19 s on 16 vCPUs (Intel Xeon)."]}}